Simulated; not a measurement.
{"formula": "PdAu2Zn4", "space_group": "Cmmm", "property": "Bader charges", "method": {"name": "r²SCAN, with Bader's analysis of the density", "program": "our DFT code", "known_error": "In our tests on over 100 crystals, our DFT code's and VASP's mean charges of an element differed by 0.01 e in the median, and by about 0.3 e at most, in perchlorates, where our DFT code's match a calculation with all the electrons."}, "notes": ["A Bader charge is not an oxidation state: in a salt it's usually smaller, and in an alloy it also counts how the atoms share the space.", "Our own script averages the atoms' charges, and gives any maximum of the density on a bond between two like atoms of a non-metal or metalloid to those atoms.", "Electrons between the atoms, as in an electride, count as an atom's unless the density has a maximum there.", "The values leave out spin–orbit coupling."], "values": {"mean_charges_e": {"Pd": -0.52, "Au": -0.76, "Zn": 0.51}, "mean_basin_volumes_Å3": {"Pd": 18.3, "Au": 20.9, "Zn": 13.4}}, "structure": {"cell": {"a": 6.412, "b": 8.43, "c": 4.206}, "sites": [["Pd", "2a", 0, 0, 0], ["Au", "4j", 0, 0.237, 0.5], ["Zn", "4e", 0.25, 0.25, 0], ["Zn", "4h", 0.2804, 0, 0.5]], "relaxed_in": "r²SCAN", "starting_structure": "a calculated one from the Alexandria database"}, "ground_state": {"method": "r²SCAN", "program": "our DFT code", "energy_above_hull_meV_per_atom": 46, "magnetic_order": "none"}, "run_times": {"this_property": ["Our DFT code, r²SCAN single point with Bader charges (7 atoms, 720 k-points): 24 s on 4 vCPUs (AMD EPYC)."]}}